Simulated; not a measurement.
{"property": "core-level binding energies and their shifts (XPS)", "surface": "bare Pt(111)", "species": "HBr (hydrogen bromide), after a reaction on the surface. It is split into Br (bonded to the surface's Pt) and H (bonded to the surface's Pt). Within the adsorbate 1 Br–H bond opened.", "structure_from": "r²SCAN+rVV10 in our DFT code relaxed it, after a search with a learned potential. That search was for the whole adsorbate and met this product on the way, so other products may lie lower, and the barrier to it wasn't calculated. In that functional it lies at -1.81 eV from the clean slab and the free adsorbate.", "series": ["Core levels of the products of the adsorption of the hydrides of Ge, As, Se and Br on bare Pt(111), changing the element", "Core levels of the products of the adsorption of the hydrogen halides on bare Pt(111), changing the halogen", "Core levels of the products of the adsorption of HBr on the close-packed faces of bare metals, changing the metal"], "slab": "The slab was cut from the bulk crystal, with 4 atomic layers. The lowest 2 are held at the bulk's places. Here its cell has 64 Pt, Br and H in all, on 1.07 nm², which makes 0.94 of the added species per nm².", "definition": "A binding energy is the energy that takes one electron out of that atom's core shell, with the other electrons relaxed and the nuclei held, as in the main line of an X-ray photoelectron spectrum (XPS). It counts from the Fermi level. For a shift from a gas, the clean face's work function is added. A shift is this line less the other, so that a positive one is a higher binding energy. Its initial-state part is the change in the depth of the shell's Kohn–Sham level without a hole, and its final-state part is the rest, which is negative where the hole is better screened. Satellites, multiplets and vibrations are left out.", "method": "Plane-wave PAW DFT in VASP 6.6.1, in r²SCAN, RPBE and PBEsol, all on that one structure, with a cutoff of 450 eV, real-space projectors, Gaussian smearing of 0.15 eV, a Γ-centred 3×3 mesh, and the Coulomb kernel cut off across the vacuum. The PAW files are Pt, Br_GW and H. Each energy is the difference of two self-consistent total energies, with and without the hole (ΔSCF). The hole is spherical and has no spin, and the rest of the core is frozen. The runs have no spin. The electron goes to the Fermi level. Our own classical correction, for a charge and its mirror image with the calculated dipole, takes out the repulsion of the hole's periodic images. Charges are Bader's, from critic2, and count the hole's own. They're only a rough guide to a shift, since a hole makes its atom's basin swell, and the border between two atoms of one element moves easily. So a species' gain of Bader electrons overstates what the hole draws from the slab, most of all where its atom is bonded to the surface. A bond here is a distance within about 0.4 Å of the sum of two covalent radii.", "scale": "The calculation gives only differences, so each functional is made to match one measured line of each element, which no shift depends on: Br 3d5/2 at 77.36 eV in HBr gas (as given by Beach, 1985); Pt 4f7/2 at 71.07 eV from the Fermi level in platinum (as given by NIST Technical Note 1289).", "known_errors": "Our lab check was on faces of metals, clean and with atoms or small molecules. r²SCAN missed 19 measured shifts of the substrate's own top atoms by 0.07 eV on average, or 20% of their mean size (RPBE by 0.06 eV and PBEsol by 0.06 eV), and by 0.1 at most, and had the right sign in 15 of the 15 of 0.2 eV or more. It missed 34 binding energies by 0.20 eV on average, or 0.05% (RPBE by 0.26 eV and PBEsol by 0.27 eV), and by 0.7 at most. In a change of those from one species or surface to another it missed by 0.29 eV, or 23% of the changes' mean size. That met our own marks. On the molecules by which we chose the PAW files, r²SCAN's shifts differed on average from those of all-electron PySCF, whose whole core relaxes, by 0.08 eV for Br (3%; 4 molecules; 0.01 eV in the final-state part alone) and 0.03 eV for Pt (2%; 3 molecules; 0.05 eV in the final-state part alone). In tests on Al, Cu or Ru, a line moved by 0.02 eV on average and 0.07 at most with the holes twice as far apart, at the same coverage (6 holes, in PBEsol); by 0.01 eV on average and 0.02 at most with a finer k-mesh (6 holes, in PBEsol); by 0.04 eV on average and 0.14 at most with a cutoff of 600 eV and exact projectors (6 holes, in r²SCAN). At the top of a tall species the holes' distance moved one by 0.11 eV. No thicker slab of a metal was tested. No shift of a surface species from a free molecule was checked against measurements, and such a one also has the error of the face's vacuum level. The lines are for this coverage, and include the field of the species in the other cells. In three PBEsol tests outside metals, a quarter of the coverage moved a line by 0.14 to 0.37 eV, or 14 to 27% of the species' change to the vacuum level. A line also depends on its structure: bonds 0.02 Å shorter moved one molecule's Hf 4f by 0.22 eV.", "substrate": {"about": "Its own lines are of a hole in a supercell of 64 atoms of the bulk crystal, at the slab's calculated lattice. The scales' crystals have lattices of their own, so even a pure metal's line can differ a little from the one that sets its scale.", "binding_energy_eV": {"Pt 4f7/2": {"r²SCAN": 71.06, "RPBE": 71.06, "PBEsol": 71.06}}, "clean_face's_work_function_eV": {"r²SCAN": 5.79, "RPBE": 5.53, "PBEsol": 5.84}, "work_function_with_the_species_in_r²SCAN_eV": 5.47}, "lines": [{"line": "Br 3d5/2", "atom": "Br1", "which_is": "Br, bonded to 3 Pt of the surface", "atoms_like_it_with_itself": 1, "bond_lengths_ang": {"surface Pt": [2.57, 2.57, 2.58]}, "height_over_the_clean_face's_outermost_heavy_atom_ang": 1.9, "binding_energy_eV": {"r²SCAN": 68.94, "RPBE": 69.07, "PBEsol": 69.07}, "shifts": [{"from": "free HBr's Br bonded to H", "eV": {"r²SCAN": -2.64, "RPBE": -2.76, "PBEsol": -2.46}, "initial-state_part_in_r²SCAN_eV": 1.79, "final-state_part_in_r²SCAN_eV": -4.43}], "in_r²SCAN": {"bader_charge_without_and_with_the_hole_e": [-0.14, 0.13], "species'_gain_of_bader_electrons_with_the_hole": 0.73, "correction_for_the_hole's_images_already_included_eV": 0.0}}, {"line": "Pt 4f7/2", "atom": "Pt2", "which_is": "surface Pt bonded to 9 Pt, and to Br of the species", "atoms_like_it_with_itself": 3, "bond_lengths_ang": {"Pt": "2.68 to 2.99", "species Br": [2.57]}, "height_over_the_clean_face's_outermost_heavy_atom_ang": 0.0, "binding_energy_eV": {"r²SCAN": 70.98, "RPBE": 70.95, "PBEsol": 70.96}, "shifts": [{"from": "the substrate's own line", "eV": {"r²SCAN": -0.08, "RPBE": -0.11, "PBEsol": -0.11}, "initial-state_part_in_r²SCAN_eV": -0.22, "final-state_part_in_r²SCAN_eV": 0.14}], "in_r²SCAN": {"bader_charge_without_and_with_the_hole_e": [0.0, 0.06], "correction_for_the_hole's_images_already_included_eV": 0.0}}, {"line": "Pt 4f7/2", "atom": "Pt3", "which_is": "surface Pt bonded to H and 9 Pt", "atoms_like_it_with_itself": 1, "bond_lengths_ang": {"H": [1.54], "Pt": "2.71 to 2.89"}, "height_over_the_clean_face's_outermost_heavy_atom_ang": 0.2, "binding_energy_eV": {"r²SCAN": 71.66, "RPBE": 71.58, "PBEsol": 71.52}, "shifts": [{"from": "the substrate's own line", "eV": {"r²SCAN": 0.6, "RPBE": 0.51, "PBEsol": 0.46}, "initial-state_part_in_r²SCAN_eV": 0.13, "final-state_part_in_r²SCAN_eV": 0.47}], "in_r²SCAN": {"bader_charge_without_and_with_the_hole_e": [-0.04, -0.03], "correction_for_the_hole's_images_already_included_eV": 0.0}}], "agreement_of_the_functionals": {"shifts_whose_sign_they_agree_on": 2, "shifts_whose_sign_they_disagree_on": 0, "other_shifts_within_0.1_eV_of_zero_in_one_or_more": 1, "their_mean_span": "0.16 eV, or 14% of the shifts' mean size"}, "clean_face's_top_atoms'_binding_energies_in_r²SCAN_eV": ["Pt bonded to 9 Pt, 0.0 Å deep: 70.72", "Pt bonded to 12 Pt, 2.3 Å deep: 71.01"], "structure": {"about": "In Å, with z along the outward normal. The atoms with lines are numbered, and the rest of the species and the slab's nearest atoms follow.", "cell_ang": [[11.102, 0.0, 0.0], [-5.551, 9.615, 0.0], [0.0, 0.0, 19.0]], "atoms": ["Br1 0.00 0.00 0.00", "Pt2 0.00 -1.72 -1.91", "Pt3 4.20 0.81 -1.76", "H 4.24 0.80 -0.22", "Pt 1.48 0.87 -1.91", "Pt -1.49 0.87 -1.91", "Pt 0.00 -3.17 -4.17", "Pt 6.90 0.82 -1.91", "Pt -1.41 -4.04 -1.91", "Pt 1.40 -4.04 -1.91", "Pt 5.55 3.22 -1.89", "Pt 5.55 -1.61 -1.91", "Pt 2.81 -1.62 -1.94", "Pt -2.82 -1.61 -1.94", "Pt 1.39 -0.79 -4.19", "Pt -1.39 -0.79 -4.19", "Pt 2.79 3.26 -1.90", "Pt 2.77 1.59 -4.14", "Pt 5.53 1.61 -4.18", "Pt 4.17 -0.77 -4.18"]}, "run_times": ["the ground state of a slab in VASP, in PBEsol and then RPBE and then r²SCAN (66 atoms): 1,918 s on 16 vCPUs (AMD EPYC).", "a core hole of a slab in VASP, in PBEsol and then RPBE and then r²SCAN, 3 runs (66 atoms): 964 to 2,801 s each on 16 vCPUs (AMD EPYC, Intel Xeon)."]}